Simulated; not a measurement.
{"material": "amorphous Y₀.₆Be₀.₄O₁.₁₁N₀.₁₂ on 4H-SiC", "family": "amorphous insulators on GaN and silicon carbide", "design": {"channel": "4H-SiC", "host": "Y", "guest": "Be", "share": 0.4, "nitrogen": 0.1}, "what": "one cell of amorphous Y₀.₆Be₀.₄O₁.₁₁N₀.₁₂", "formula": "Be20Y30N6O56", "method": "Quenched from the melt with the learned potential PET-MAD, which also gave the vibrations, and relaxed with its cell in r²SCAN (our DFT code). The gap with vibrations is from one snapshot, so its difference from the gap at rest is noisy. A gap is at Γ. It passes over one filled level for every 20 anions, and up to as many empty ones that are spread over fewer than ten atoms. The optical permittivity is from r²SCAN in VASP.", "check_against_measurements": {"summary": "Barriers for holes were compared with 18 photoemission values from three groups, mostly of simple oxides on GaN. A change of insulator within one group's values was 0.63 eV off, against 1.03 eV for predicting no change, but among the metal oxides alone it was hardly better than predicting no change. Barriers for electrons failed the same check (1.6 eV off, no better than no change), and oxynitrides, the interface's own dipole and the other properties are unchecked.", "properties": {"barrier for holes": {"bar": "missed, with an error in a change of 0.63 eV, where 0.5 was allowed and predicting no change gives 1.03", "least_change_taken_as_resolved": "0.65 eV"}}, "failed": {"barrier for electrons": "an error in a change of 1.63 eV, against a bar of 0.50 and 1.60 for predicting no change"}}, "known_limit": "Against 12 measured cases on GaN and SiC, ten of this method's conduction edges were within about 0.8 eV, as often high as low. MgO's was about 3 eV too low, and that of an oxide of Al and Ti 1.5 eV too high. So a change in the barrier for electrons between insulators was no better than predicting none.", "caveats": ["By our own rule, a cell is partly crystallised if its cations' strongest Bragg peak is over half a perfect crystal's. Glassy ones have 0.15 to 0.4 of it, and some lie between.", "The hybrid's gaps of these glasses can miss those of real films by about 2 eV either way. Silica's is 9.9 eV against a measured 8.9 (Afanas'ev and Stesmans, 2000), and MgO's barriers on GaN are 2.3 eV for holes and 0.1 for electrons, against a measured 1.2 and 2.8 (Supardan and colleagues, 2019)."], "quench_ps": 13.8, "partly_crystallised": false, "density_g_cm3": 4.617, "optical_permittivity_zz": 3.874, "gap_ev": {"r2scan": 3.938, "hse06": 4.771, "dielectric_dependent_pbe0": 5.571, "dielectric_dependent_pbe0_with_vibrations": 5.464}, "cations": {"Be": {"anions_around": 3.75, "median_bond_angstrom": 1.638}, "Y": {"anions_around": 6.667, "median_bond_angstrom": 2.313}}, "largest_force_left_ev_angstrom": 0.054, "structure_from_learned_potential": {"lattice_angstrom": [[11.182, 0.0, 0.0], [0.0, 11.182, 0.0], [0.0, 0.0, 11.182]], "sites_fractional": [["O", 0.1256, 0.4515, 0.8798], ["O", 0.2261, 0.6422, 0.0465], ["Y", 0.0598, 0.6397, 0.9134], ["O", 0.5734, 0.4001, 0.7684], ["Y", 0.5891, 0.2395, 0.6624], ["Be", 0.1343, 0.3993, 0.7355], ["Be", 0.3533, 0.787, 0.5847], ["Y", 0.5582, 0.6965, 0.9391], ["O", 0.2716, 0.349, 0.6931], ["Y", 0.23, 0.8893, 0.3633], ["N", 0.2283, 0.8699, 0.5799], ["Y", 0.8678, 0.3753, 0.6196], ["Y", 0.795, 0.6396, 0.1575], ["O", 0.0618, 0.9555, 0.0492], ["O", 0.4145, 0.9517, 0.3987], ["Y", 0.1619, 0.1147, 0.1421], ["Be", 0.1039, 0.4405, 0.5107], ["O", 0.1231, 0.2374, 0.9799], ["N", 0.7948, 0.892, 0.4401], ["Be", 0.3301, 0.7661, 0.7947], ["O", 0.4937, 0.112, 0.2354], ["Be", 0.5376, 0.7278, 0.6642], ["O", 0.9928, 0.2034, 0.2246], ["Be", 0.0015, 0.8591, 0.1401], ["O", 0.2278, 0.0986, 0.6507], ["O", 0.0465, 0.278, 0.7549], ["Be", 0.0685, 0.8503, 0.8049], ["Y", 0.1214, 0.6919, 0.6311], ["O", 0.1156, 0.4909, 0.1797], ["O", 0.0913, 0.4937, 0.6437], ["O", 0.4263, 0.2332, 0.5238], ["O", 0.9971, 0.3345, 0.4842], ["O", 0.3036, 0.2513, 0.1481], ["Be", 0.3638, 0.6128, 0.0839], ["O", 0.8667, 0.9084, 0.1428], ["O", 0.4198, 0.8514, 0.87], ["O", 0.5569, 0.8806, 0.246], ["O", 0.8253, 0.4364, 0.2086], ["O", 0.77, 0.2503, 0.7461], ["Y", 0.7282, 0.4034, 0.886], ["Y", 0.6787, 0.9708, 0.1149], ["Y", 0.5581, 0.4626, 0.1454], ["Y", 0.2636, 0.5518, 0.3527], ["Y", 0.281, 0.8488, 0.0227], ["O", 0.4308, 0.5412, 0.9739], ["N", 0.3941, 0.6676, 0.7048], ["O", 0.1704, 0.7058, 0.2728], ["O", 0.437, 0.4717, 0.5537], ["Y", 0.2442, 0.4089, 0.0458], ["O", 0.0622, 0.9826, 0.7554], ["Y", 0.5983, 0.8561, 0.4417], ["Be", 0.4398, 0.9776, 0.2601], ["Y", 0.9086, 0.1401, 0.8255], ["O", 0.9835, 0.0637, 0.5037], ["O", 0.9035, 0.3222, 0.9489], ["O", 0.6324, 0.2977, 0.0493], ["O", 0.8248, 0.5384, 0.504], ["Y", 0.6258, 0.5006, 0.4459], ["Be", 0.9385, 0.6068, 0.4478], ["O", 0.9501, 0.7344, 0.5285], ["Y", 0.6224, 0.1853, 0.3811], ["Y", 0.3541, 0.2556, 0.3333], ["O", 0.4382, 0.7308, 0.1041], ["Be", 0.403, 0.6018, 0.5746], ["O", 0.307, 0.9519, 0.1888], ["O", 0.0404, 0.8825, 0.2814], ["O", 0.6086, 0.6718, 0.5501], ["Y", 0.2456, 0.1873, 0.8255], ["O", 0.4864, 0.8578, 0.6145], ["N", 0.9656, 0.7545, 0.766], ["O", 0.6678, 0.7773, 0.0781], ["Y", 0.3969, 0.0361, 0.5729], ["Be", 0.5581, 0.7535, 0.1816], ["O", 0.543, 0.3592, 0.3146], ["O", 0.6194, 0.6255, 0.2605], ["Be", 0.873, 0.7803, 0.4175], ["O", 0.008, 0.7115, 0.1117], ["O", 0.7979, 0.9983, 0.7427], ["Y", 0.8235, 0.2523, 0.1165], ["Be", 0.1725, 0.9732, 0.6658], ["Be", 0.3397, 0.3596, 0.556], ["Y", 0.1268, 0.1927, 0.5122], ["Be", 0.0328, 0.7388, 0.2743], ["Be", 0.0392, 0.3297, 0.9045], ["Be", 0.9252, 0.9903, 0.0481], ["O", 0.5619, 0.0157, 0.9602], ["O", 0.3197, 0.0506, 0.9576], ["O", 0.6936, 0.3225, 0.5149], ["Y", 0.801, 0.6653, 0.6714], ["Be", 0.4318, 0.9981, 0.8871], ["O", 0.3431, 0.6852, 0.4783], ["O", 0.0653, 0.5484, 0.4263], ["Y", 0.9057, 0.0242, 0.3298], ["N", 0.2312, 0.3718, 0.446], ["N", 0.1899, 0.771, 0.8349], ["O", 0.3668, 0.508, 0.1892], ["O", 0.212, 0.1081, 0.356], ["Be", 0.1346, 0.631, 0.1532], ["Y", 0.4656, 0.1804, 0.0418], ["O", 0.6042, 0.0625, 0.5458], ["O", 0.3695, 0.3079, 0.92], ["O", 0.6875, 0.5527, 0.0101], ["Y", 0.4009, 0.4665, 0.7891], ["O", 0.4632, 0.0834, 0.7632], ["O", 0.8334, 0.5073, 0.7621], ["Y", 0.915, 0.9232, 0.614], ["Y", 0.9949, 0.3972, 0.2957], ["Y", 0.6165, 0.9523, 0.7556], ["O", 0.7495, 0.1187, 0.2513], ["O", 0.9082, 0.6833, 0.3222], ["O", 0.8411, 0.0833, 0.0005], ["O", 0.6416, 0.7535, 0.7665]]}, "structure_after_r2scan": {"lattice_angstrom": [[10.882, -0.058, 0.014], [-0.058, 11.193, -0.044], [0.014, -0.044, 11.303]], "sites_fractional": [["O", 0.1303, 0.4499, 0.8751], ["O", 0.2206, 0.6382, 0.0436], ["Y", 0.0479, 0.6331, 0.9113], ["O", 0.5779, 0.4268, 0.7606], ["Y", 0.5817, 0.2504, 0.6698], ["Be", 0.1354, 0.3963, 0.7323], ["Be", 0.3558, 0.7867, 0.5806], ["Y", 0.5616, 0.6986, 0.9382], ["O", 0.2745, 0.3472, 0.6855], ["Y", 0.2361, 0.8853, 0.3614], ["N", 0.2291, 0.8707, 0.5763], ["Y", 0.8761, 0.3744, 0.6324], ["Y", 0.7962, 0.6531, 0.161], ["O", 0.063, 0.9467, 0.0542], ["O", 0.4259, 0.9654, 0.3966], ["Y", 0.1636, 0.1132, 0.1371], ["Be", 0.1067, 0.4399, 0.5097], ["O", 0.1214, 0.2326, 0.972], ["N", 0.7806, 0.882, 0.4429], ["Be", 0.3278, 0.7665, 0.7925], ["O", 0.4992, 0.112, 0.2247], ["Be", 0.5341, 0.7323, 0.6669], ["O", 0.9961, 0.2096, 0.2255], ["Be", 0.0004, 0.8531, 0.1463], ["O", 0.223, 0.1006, 0.6421], ["O", 0.0406, 0.2798, 0.7535], ["Be", 0.0664, 0.8491, 0.8076], ["Y", 0.1276, 0.6916, 0.6396], ["O", 0.1126, 0.4873, 0.1789], ["O", 0.0911, 0.4913, 0.6433], ["O", 0.4282, 0.233, 0.5171], ["O", 0.9945, 0.3361, 0.4856], ["O", 0.3056, 0.2536, 0.1438], ["Be", 0.3636, 0.6124, 0.0776], ["O", 0.8639, 0.9054, 0.1494], ["O", 0.4182, 0.8515, 0.8676], ["O", 0.5513, 0.881, 0.2396], ["O", 0.8104, 0.4391, 0.2178], ["O", 0.7639, 0.2531, 0.7574], ["Y", 0.727, 0.4075, 0.8914], ["Y", 0.6732, 0.9773, 0.1162], ["Y", 0.5702, 0.4624, 0.1545], ["Y", 0.2751, 0.552, 0.3528], ["Y", 0.2757, 0.8463, 0.0226], ["O", 0.4263, 0.5469, 0.9637], ["N", 0.3832, 0.673, 0.6909], ["O", 0.1747, 0.7009, 0.2711], ["O", 0.4346, 0.475, 0.5347], ["Y", 0.2451, 0.4089, 0.0417], ["O", 0.0657, 0.9808, 0.7575], ["Y", 0.5807, 0.8205, 0.4247], ["Be", 0.4418, 0.9817, 0.2549], ["Y", 0.908, 0.1395, 0.8333], ["O", 0.9751, 0.0622, 0.5042], ["O", 0.9038, 0.3256, 0.9551], ["O", 0.6335, 0.3018, 0.0481], ["O", 0.8288, 0.536, 0.5154], ["Y", 0.6344, 0.4874, 0.4474], ["Be", 0.9433, 0.6073, 0.4568], ["O", 0.9512, 0.734, 0.5332], ["Y", 0.6216, 0.1748, 0.3955], ["Y", 0.3563, 0.2525, 0.3277], ["O", 0.4359, 0.7323, 0.0977], ["Be", 0.436, 0.6118, 0.5584], ["O", 0.3077, 0.9497, 0.1883], ["O", 0.0404, 0.8755, 0.2866], ["O", 0.5897, 0.6548, 0.5546], ["Y", 0.249, 0.1826, 0.8201], ["O", 0.4926, 0.859, 0.6082], ["N", 0.9602, 0.7554, 0.7672], ["O", 0.6681, 0.7825, 0.0759], ["Y", 0.3989, 0.0369, 0.5723], ["Be", 0.5556, 0.7569, 0.175], ["O", 0.5504, 0.3537, 0.3165], ["O", 0.6153, 0.6424, 0.2667], ["Be", 0.868, 0.774, 0.4249], ["O", 0.0025, 0.7075, 0.1149], ["O", 0.8018, 0.9983, 0.7498], ["Y", 0.8243, 0.2531, 0.1219], ["Be", 0.1704, 0.9742, 0.6606], ["Be", 0.3397, 0.3611, 0.5462], ["Y", 0.1244, 0.1909, 0.5024], ["Be", 0.0352, 0.7336, 0.2837], ["Be", 0.0397, 0.3298, 0.9028], ["Be", 0.9246, 0.984, 0.053], ["O", 0.5617, 0.0188, 0.9573], ["O", 0.3132, 0.0488, 0.9617], ["O", 0.6965, 0.3181, 0.5221], ["Y", 0.8014, 0.6602, 0.6788], ["Be", 0.4276, 0.9974, 0.889], ["O", 0.3688, 0.7017, 0.4594], ["O", 0.0732, 0.5513, 0.4305], ["Y", 0.9004, 0.0151, 0.3332], ["N", 0.2303, 0.3696, 0.4377], ["N", 0.1858, 0.7651, 0.8355], ["O", 0.3727, 0.509, 0.1828], ["O", 0.2105, 0.1049, 0.3495], ["Be", 0.1322, 0.6263, 0.1524], ["Y", 0.4657, 0.1828, 0.0366], ["O", 0.6078, 0.0775, 0.5734], ["O", 0.3732, 0.3092, 0.9125], ["O", 0.6912, 0.5575, 0.0167], ["Y", 0.3935, 0.4767, 0.7829], ["O", 0.449, 0.0849, 0.7681], ["O", 0.8496, 0.5109, 0.778], ["Y", 0.9117, 0.9214, 0.6163], ["Y", 0.9907, 0.4015, 0.3007], ["Y", 0.6138, 0.9594, 0.7493], ["O", 0.7505, 0.1182, 0.258], ["O", 0.9079, 0.6775, 0.3307], ["O", 0.8439, 0.0819, 0.0089], ["O", 0.6399, 0.7554, 0.7635]]}, "run_times": ["r²SCAN and HSE06 on the channel's crystal in our DFT code (8 atoms): 8 s on 16 vCPUs (Intel Xeon).", "melt, quench and vibrations of the glass with PET-MAD, 6 runs (112 atoms): 2,120 to 2,527 s each on 4 vCPUs (AMD EPYC).", "r²SCAN relaxation of the glass in our DFT code, 6 runs (112 atoms): 269 to 665 s each on 16 vCPUs (Intel Xeon).", "levels of the glass in our DFT code, once with HSE06 and twice with dielectric-dependent PBE0, 6 runs (112 atoms): 243 to 644 s each on 16 vCPUs (Intel Xeon).", "melt and quench of the insulator on the channel with PET-MAD, 10 runs (287 atoms): 723 to 2,411 s each on 16 vCPUs (AMD EPYC, Intel Xeon).", "r²SCAN relaxation of the stack in our DFT code, 10 runs (383 atoms): 186 to 291 s each on 16 vCPUs (Intel Xeon)."]}